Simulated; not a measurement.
{"formula": "Ca3Sb4", "space_group": "Cmcm", "property": "Mössbauer parameters", "of": {"nucleus": "121Sb"}, "method": {"name": "r²SCAN+rVV10", "program": "dft", "known_error": "In our tests its isomer shifts missed 16 measured ones by 0.5 mm/s on average, and its quadrupole couplings missed 83 measured ones of various elements, three of them Sb's, by 10% in the median."}, "notes": ["The parameters are for atoms at rest. Velocities are for the γ ray of 37.13 keV. The coupling is eQVzz, for the ground level's tabulated quadrupole moment Q of −543 mb (Stone, IAEA, INDC(NDS)-0833, 2021). A site's number counts its element's sites in the structure's order.", "The isomer shift is against InSb, from the density at the nucleus by a straight line that is fitted to the measured shifts of 16 sites. In our tests that line put InSb itself at +0.47 mm/s, and not at zero. How well it ranks similar crystals hasn't been tested.", "Spin–orbit coupling is left out, which can move the gradients at and beside Sb. In our tests it moved some heavy elements' by next to nothing, and Bi's in Bi₂Se₃ by over half."], "values": {"sites": {"Sb1": {"isomer_shift_mm_per_s": -1.83, "quadrupole_coupling_mm_per_s": 21.34, "Vzz_1e21_V_per_m2": -48.7, "asymmetry": 0.79, "Vzz_axis": "at 89° to its shortest bond (to Sb)"}, "Sb2": {"isomer_shift_mm_per_s": 0.09, "quadrupole_coupling_mm_per_s": 8.09, "Vzz_1e21_V_per_m2": -18.5, "asymmetry": 0.33, "Vzz_axis": "along a"}, "Sb3": {"isomer_shift_mm_per_s": -0.93, "quadrupole_coupling_mm_per_s": -18.54, "Vzz_1e21_V_per_m2": 42.3, "asymmetry": 0.66, "Vzz_axis": "towards a neighbouring Sb"}}, "mean_isomer_shift_mm_per_s": -0.9}, "structure": {"cell": {"a": 4.338, "b": 11.773, "c": 16.071}, "sites": [["Ca", "4c", 0, 0.0765, 0.25], ["Ca", "8f", 0, 0.3416, 0.0964], ["Sb", "4a", 0, 0, 0], ["Sb", "4c", 0, 0.8082, 0.25], ["Sb", "8f", 0, 0.366, 0.6087]], "relaxed_in": "r²SCAN+rVV10", "starting_structure": "a calculated one from the Alexandria database"}, "ground_state": {"method": "r²SCAN+rVV10", "program": "dft", "energy_above_hull_meV_per_atom": 56, "magnetic_order": "none"}, "notes_on_the_results": {"notes": ["By Löwdin's projections, Sb1's valence shell holds 1.73 s and 3.50 p electrons, of which the p orbital along the axis of Vzz holds 1.52 electrons, and the two across it 0.99 each on average; Sb2's valence shell holds 1.63 s and 3.82 p electrons, of which the p orbital along the axis of Vzz holds 1.44 electrons, and the two across it 1.19 each on average; Sb3's valence shell holds 1.68 s and 3.73 p electrons, of which the p orbital along the axis of Vzz holds 0.93 electrons, and the two across it 1.40 each on average. These counts move charge from anions to cations, so they compare only between sites with like neighbours, and to about 0.03 electron. In our tests such counts followed large changes of a gradient, but not always those of about 10%. In a few test crystals an s electron was worth about −19 mm/s of shift, and a p electron +1."]}, "run_times": {"this_property": ["r²SCAN+rVV10 single point with electric field gradients, 2 runs (14 atoms): 11 s (288 k-points) and 34 s (480 k-points) on 16 vCPUs.", "r²SCAN+rVV10 single point (14 atoms, 288 k-points): 18 s on 16 vCPUs (AMD EPYC).", "Together these used 17 vCPU-minutes."]}}